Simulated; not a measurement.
{"series": "the O 1s line of O that is bonded to four Hf and one Ti at an interface, from that of the amorphous HfO₂ there, by the stack", "what_changes": "the stack, and the atom's own place and strain", "about": "These values are gathered from the members' own records, and the series may have further members that aren't given here. A pair of members is compared in the methods that have both. The methods disagree on it if two put it in opposite orders, each by more than any stated margin, and it's otherwise too close to tell if one is within that margin. Signs are counted likewise. A percentage is null where the mean size is within the margin. Agreement between methods doesn't show that they're right.", "quantities": [{"quantity": "its shift, in eV", "methods_and_checks": ["XPS binding energies by ΔSCF in VASP 6.6.1, with plane waves to 420 eV and PAW potentials, in the meta-GGA r²SCAN, the meta-GGA LAK and the GGA PBEsol, each self-consistent. A binding energy is the total energy with one core electron taken from one atom, less the ground state's, with the atoms held. The valence electrons relax about the hole. The hole is spherical and has no spin, and the other core electrons are frozen, so there are no multiplets, spin–orbit splittings, satellites or widths. The structures were relaxed beforehand in our DFT code's r²SCAN. The runs have the one k-point (¼, ¼, 0), 0.2 eV of Gaussian smearing and no spin. The electron goes to the Fermi level, so the cell stays neutral. The hole's periodic images are removed by this study's own model of a Gaussian charge between grounded plates, with the oxide's calculated optical permittivity. The metal's electrons screen the hole, partly on its own atom, whose gain is counted in the bands within about 1 eV of the Fermi level. Holes are made only in the metal and within about 5.5 Å of it, since in so small a cell a further one and its images can pull the oxide's conduction band down to the Fermi level. Each binding energy is calculated as a difference from the same line in a gas, and put on an absolute scale by the measured O 1s at 539.9 eV in H₂O (as given in Huang, J. Chem. Theory Comput., 20, 7990, 2024). A shift uses no measured value. Against measurements, this study's HSE06 values (r²SCAN's at metals) were off on average by 0.32 eV (28.4%) in 55 shifts of atoms at interfaces or defects (with the right sign in 50 of the 51 of 0.3 eV or more), 0.33 eV (12.1%) in 16 shifts between layers (with the right sign in 16 of the 16 of 0.3 eV or more) and 0.42 eV (42% of a typical shift of 1 eV) in 38 lines counted from another element's or from a metal's Fermi level. Our marks are 25% with nine right signs in ten for each of the first two groups, and 0.5 eV for the third. By those, the first misses. Without GeO₂'s values, whose miss led us to change Ge's PAW file, the first group was 0.29 eV (26.6%) off, and the first misses. 49 more measured values have no calculated one. A measured peak's assignment to a bonding is itself often inferred, and some were measured on another shell, as Ga's and Ge's 3d. Of the shifts in the first two groups, O's 12 were 0.50 eV (32.1%) off. As a test of the frozen core, HSE06's shifts between gas molecules were set against all-electron ΔSCF in PySCF: O 1s was, on average over 15 shifts, 0.02 eV (1%) off. Each value is one atom's, in one small model, and atoms of one bonding differ by a few tenths of an eV in a glass. The core is frozen but for the hole."], "members": [{"member": "O215 in a stack of amorphous HfO₂ between Ti₃AlC(001) electrodes, 2.4 Å into the amorphous HfO₂ from the electrode's outer plane at interface 1", "note": "At a gate the oxide's mean line has the screening of up to three holes, which the metal screens unevenly, so it's uncertain by a few tenths of an eV.", "r²SCAN": 0.75, "LAK": 0.71, "PBEsol": 0.77}, {"member": "O235 in a stack of amorphous HfO₂ between TiN(001) electrodes, 2.2 Å into the amorphous HfO₂ from the electrode's outer plane at interface 1", "note": "At a gate the oxide's mean line has the screening of up to three holes, which the metal screens unevenly, so it's uncertain by a few tenths of an eV.", "r²SCAN": -0.09, "LAK": -0.11, "PBEsol": -0.06}], "agreement": {"margin": 0.1, "all methods": {"on_each_member's_sign": {"agree": 1, "disagree": 0, "too_close_to_tell": 1}, "on_each_pair's_order": {"agree": 1, "disagree": 0}}, "LAK against r²SCAN": {"on_each_member's_sign": {"agree": 1, "disagree": 0, "too_close_to_tell": 1}, "on_each_pair's_order": {"agree": 1, "disagree": 0}, "mean_difference": -0.03, "mean_absolute_difference_as_percent_of_the_mean_size": 7.1, "mean_absolute_difference_in_changes_between_members_as_percent_of_their_mean_size": 2.4}, "PBEsol against r²SCAN": {"on_each_member's_sign": {"agree": 1, "disagree": 0, "too_close_to_tell": 1}, "on_each_pair's_order": {"agree": 1, "disagree": 0}, "mean_difference": 0.025, "mean_absolute_difference_as_percent_of_the_mean_size": 6.0, "mean_absolute_difference_in_changes_between_members_as_percent_of_their_mean_size": 1.2}}}]}